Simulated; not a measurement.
{"formula": "Ag12Al3Sn", "space_group": "P4/mmm", "property": "optical response and colour of a metal", "method": {"name": "r²SCAN", "program": "dft", "known_error": "In our tests on 21 metals, its reflectance near 633 nm missed the measured one by 4 percentage points in the median, but by 19 to 28 in copper, TiN and AuAl₂, and in an earlier test by 38 in VN."}, "notes": ["The spectrum is that of independent particles, without local fields or spin–orbit coupling. The free electrons' damping isn't calculated, but taken as 0.1 eV. The transitions between bands are smeared by 0.1 eV, and their lifetimes, which would smooth peaks and dips, are left out.", "A reflectance is a flat surface's at normal incidence, and the colour is that of its mirror reflection in daylight. They and ε are means over polarisations. The film is free-standing and has that mean ε, and the sunlight is AM1.5G. The sphere is far smaller than the wavelength, and a value for a range is a mean over photon energy.", "r²SCAN puts the filled d bands of Ag too high, so any transitions from them begin too low, in a true metal by some tenths of an eV.", "The lowest plasmon is taken as the first energy at which ε₁ rises through zero with an ε₂ under 2, or under 5 if that zero is sharp.", "The remaining notes are on the crystal's structure and ground state.", "r²SCAN puts grey tin, the reference for Sn, about 0.1 eV per atom too far below white tin, the metal (against the real difference in Mehl et al., arXiv:2010.07168). So a metal's formation energy can be about 0.1 eV too high for each Sn atom, as our fit to measured intermetallics also finds, with a wide scatter. That changes its energy above the hull only where elemental Sn is a competing phase."], "structure": {"cell": {"a": 4.098, "c": 16.393}, "sites": [["Ag", "1a", 0, 0, 0], ["Ag", "1b", 0, 0, 0.5], ["Ag", "2g", 0, 0, 0.2437], ["Ag", "4i", 0, 0.5, 0.1217], ["Ag", "4i", 0, 0.5, 0.3652], ["Al", "1c", 0.5, 0.5, 0], ["Al", "2h", 0.5, 0.5, 0.2439], ["Sn", "1d", 0.5, 0.5, 0.5]], "relaxed_in": "r²SCAN", "starting_structure": "a calculated one from the Alexandria database"}, "values": {"unscreened_plasma_energy_of_free_electrons_eV": 7.48, "least_unscreened_plasma_energy_over_polarisations_eV": 7.06, "polarisation_of_plasmon_and_onset": "none, as they are those of the mean ε", "lowest_plasmon_eV": null, "interband_onset_eV": null, "reflectance_percent": {"450 nm": 60, "550 nm": 78, "633 nm": 83, "650 nm": 82}, "permittivity_at_633_nm": {"ε1": -19, "ε2": 9.5}, "interband_ε2": {"0.5 eV": 55, "0.75 eV": 35, "1 eV": 22, "1.25 eV": 17, "1.5 eV": 12, "2 eV": 8.1, "3 eV": 7.5, "5 eV": 4.5}, "plasmonic_quality_−ε1/ε2_at_633_nm": 2.0, "colour_CIELAB": {"L*": 91, "a*": -2, "b*": 14, "C*": 14}, "sunlight_absorbed_by_an_opaque_piece_percent": 19, "daylight_through_a_10_nm_film_percent": 38, "width_of_hyperbolic_range_eV": 0.0, "absorption_of_a_small_sphere_in_water_um2_per_um3": {"400 to 700 nm": 23, "700 to 1350 nm": 2.0}, "mean_interband_ε2_from_800_to_2500_nm": 25}, "ground_state": {"method": "r²SCAN", "program": "dft", "energy_above_hull_meV_per_atom": 58, "magnetic_order": "none"}, "notes_on_the_results": {"notes": ["The free electrons' plasma energy is 7.48 eV (7.7 across c and 7.1 along c). The mean ε₁ first rises through zero at 8.67 eV, but with an ε₂ of 2.1 that is too damped to count as a plasmon. With such a loss a zero counts only if its width is under a fifth of its energy, and this one's width is more than that energy. The mean ε has no plasmon up to 22 eV.", "Up to 8 eV, the mean ε₂ of the transitions between bands has a local peak of 7.5 at 3.0 eV. It is already over 1 at 0.3 eV, the lowest energy that is looked at, so no onset is given.", "The absorption of a small sphere of it in water has no strong, clear peak between 0.5 and 5 eV, but rises to 93 μm² per μm³ by 5 eV. The sphere's plasmon needs ε₁ near −3.5 and a small ε₂."]}, "run_times": {"this_property": ["r²SCAN single point with independent-particle optics (16 atoms, 256 k-points, 128-point k-mesh for the optics, 212 bands, k·p interpolation between the k-points): 3.9 min on 4 vCPUs (Intel Xeon)."]}}